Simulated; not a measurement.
{"formula": "TiNiZn2", "space_group": "F-43m", "property": "optical response and colour of a metal", "method": {"name": "r²SCAN", "program": "dft", "known_error": "In our tests on 21 metals, its reflectance near 633 nm missed the measured one by 4 percentage points in the median, but by 19 to 28 in copper, TiN and AuAl₂, and in an earlier test by 38 in VN."}, "notes": ["The spectrum is that of independent particles, without local fields or spin–orbit coupling. The free electrons' damping isn't calculated, but taken as 0.1 eV. The transitions between bands are smeared by 0.1 eV, and their lifetimes, which would smooth peaks and dips, are left out.", "A reflectance is a flat surface's at normal incidence, and the colour is that of its mirror reflection in daylight. They and ε are means over polarisations. The film is free-standing and has that mean ε, and the sunlight is AM1.5G. The sphere is far smaller than the wavelength, and a value for a range is a mean over photon energy. The dip is the lowest clear local minimum from 390 to 750 nm, and its place is only rough.", "The lowest plasmon is taken as the first energy at which ε₁ rises through zero with an ε₂ under 2, or under 5 if that zero is sharp. The strongest peak of energy loss can lie far higher. Over 8 eV ε₁ often grazes zero, so the plasmon can be many eV wide, and another zero could have counted. Its energy hasn't been tested against measurement."], "structure": {"cell": {"a": 5.944}, "sites": [["Ti", "4a", 0, 0, 0], ["Ni", "4c", 0.25, 0.25, 0.25], ["Zn", "4b", 0.5, 0.5, 0.5], ["Zn", "4d", 0.75, 0.75, 0.75]], "relaxed_in": "r²SCAN", "starting_structure": "a calculated one from the Open Quantum Materials Database"}, "values": {"unscreened_plasma_energy_of_free_electrons_eV": 2.91, "lowest_plasmon_eV": 14.81, "interband_onset_eV": 0.6, "reflectance_percent": {"450 nm": 53, "550 nm": 45, "633 nm": 49, "650 nm": 50}, "permittivity_at_633_nm": {"ε1": 2.8, "ε2": 17}, "dip_in_reflectance": {"wavelength_nm": 550, "reflectance_percent": 45}, "interband_ε2": {"0.5 eV": 0.2, "0.75 eV": 26, "1 eV": 61, "1.25 eV": 42, "1.5 eV": 25, "2 eV": 16, "3 eV": 13, "5 eV": 9.3}, "colour_CIELAB": {"L*": 74, "a*": 4, "b*": -6, "C*": 7}, "sunlight_absorbed_by_an_opaque_piece_percent": 45, "daylight_through_a_10_nm_film_percent": 27, "absorption_of_a_small_sphere_in_water_um2_per_um3": {"400 to 700 nm": 13, "700 to 1350 nm": 4.8}, "mean_interband_ε2_from_800_to_2500_nm": 35}, "ground_state": {"method": "r²SCAN", "program": "dft", "energy_above_hull_meV_per_atom": 22, "magnetic_order": "none"}, "notes_on_the_results": {"notes": ["The mean ε₁ first rises through zero at 0.42 eV, but with an ε₂ of 11 that is too damped to count as a plasmon. The lowest zero that is sharp, or has little loss, is the plasmon at 14.81 eV.", "Up to 8 eV, the mean ε₂ of the transitions between bands has local peaks of 64 at 1.0 eV, 21 at 2.7 eV, 19 at 3.6 eV and 13 at 6.1 eV. It first reaches 1 at 0.60 eV. A clear window, in which it stays under 1 just above the plasmon, is looked for only where the plasmon lies under 5 eV.", "Between 0.5 and 5 eV, a small sphere of it in water absorbs with its most prominent peak at 3.08 eV, where its cross-section for each volume is 26 μm² per μm³ and ε is 0.26 + 11i. By 5 eV that cross-section has risen further, to 55. The sphere's plasmon needs ε₁ near −3.5 and a small ε₂."]}, "run_times": {"this_property": ["r²SCAN single point with independent-particle optics (4 atoms, 10×10×10 k-mesh, 28 empty bands, k·p interpolation between the k-points): 2.5 min on 4 vCPUs (AMD EPYC)."]}}